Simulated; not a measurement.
{"formula": "BaGaF5", "space_group": "C2/c", "property": "orbital make-up of the electronic states", "method": {"name": "r²SCAN, with Löwdin's projections of the states", "program": "our DFT code", "known_error": "In our tests on 61 crystals, our DFT code and VASP agreed within 0.05 eV on a centre and 1 point on a share nine times in ten, but another choice of orbitals often changes a share by 10 to 60% of itself, and typically moves a centre by 0.1 eV, or by 0.3 for an early metal's d and 0.7 for a metal's p."}, "notes": ["Our DFT code projects the states on free atoms' orbitals, made orthogonal by Löwdin's method, and our own script averages over energy, so counts and shares are approximate.", "A shell's centre is the mean energy of the middle 80% of its filled states, over all its element's atoms, and its marks are the means around their 10% and 90% points. Its count includes its share of the bonds, so a formally empty shell has one too.", "What a shell has below the lowest energy that is counted, as in the 2s bands of N, O and F, is left out, so its count can be short.", "Energies are from the valence-band top, and states are counted down to −12 eV, or −17 for Ba 5p and Ga 4s. A shell may have gaps between its marks, so its centre is a mean and needn't be a level. Weight in a distant band can pull a mark far out, and the centre too.", "The shares of the highest filled and the lowest empty state are means over any states that are degenerate with them. Those within 0.3 eV can differ, since a flatter band nearby can outweigh that state.", "The empty d shell of Ba is projected on for the shares, and not for the counts.", "The d shell of Ba is wide enough to take in part of the neighbours' states, so its weight in the filled states can be too high.", "These states are calculated without spin–orbit coupling, which would split Ba 5p.", "The remaining notes are on the crystal's structure and ground state.", "The gap of a halide in r²SCAN is typically 25 to 35% too narrow, by our tests."], "caution": "Some of these results are doubtful; see the notes after them.", "structure": {"cell": {"a": 9.382, "b": 6.707, "c": 8.035, "beta": 114}, "sites": [["Ba", "4e", 0, 0.4619, 0.25], ["Ga", "4a", 0, 0, 0], ["F", "4e", 0, 0.0459, 0.25], ["F", "8f", 0.0644, 0.2678, 0.0043], ["F", "8f", 0.2019, 0.087, 0.605]], "relaxed_in": "r²SCAN", "starting_structure": "a calculated one from the Alexandria database"}, "values": {"filled_shells": {"Ba 5p": {"electrons_per_atom": 5.9, "centre_eV": -8.4, "lower_mark_eV": -8.6, "upper_mark_eV": -6.7}, "Ga 4s": {"electrons_per_atom": 0.4, "centre_eV": -4.67, "lower_mark_eV": -5.1, "upper_mark_eV": -3.6}, "Ga 4p": {"electrons_per_atom": 0.6, "centre_eV": -2.68, "lower_mark_eV": -4.1, "upper_mark_eV": -1.5}, "F 2p": {"electrons_per_atom": 5.7, "centre_eV": -1.29, "lower_mark_eV": -3.4, "upper_mark_eV": -0.3}}, "shares_within_0.3_eV_of_the_valence_band_top_percent": {"F 2p": 98, "the rest": 1}, "shares_within_0.3_eV_of_the_conduction_band_bottom_percent": {"Ga 4s": 28, "F 2p": 8, "Ba 5d": 1, "Ga 4p": 1, "the rest": 62}, "shares_of_the_highest_filled_state_percent": {"F 2p": 99, "the rest": 1}, "shares_of_the_lowest_empty_state_percent": {"Ga 4s": 26, "F 2p": 7, "Ba 5d": 1, "the rest": 67}}, "ground_state": {"method": "r²SCAN", "program": "our DFT code", "energy_above_hull_meV_per_atom": 82, "magnetic_order": "none"}, "notes_on_the_results": {"notes": ["The highest energy at which Ba 5p holds most of the states is −8.23 eV, and the next band begins 3.05 eV above that.", "The rest of the states lies in shells that aren't named, such as most elements' outer s, or in no orbital, as between the atoms. At the conduction-band bottom it is so large that the named shells are a poor description. Most metals' empty p shells aren't projected on, so their neighbours' counts and shares take in part of that weight.", "The remaining notes are on the crystal's structure and ground state.", "Started from a learned potential's guess instead, DFT relaxes the crystal into another form, with space group C2/c and 14.34 Å³ per atom, which is 4 meV per atom lower.", "The crystal lies 82 meV per atom above another structure of this formula, a measured one (COD 1529817) in space group P2_12_12_1."]}, "run_times": {"this_property": ["Our DFT code, r²SCAN single point with density of states, 2 runs (14 atoms, 100 k-points, 968-point k-mesh for the density of states): 23 to 44 s each on 16 vCPUs.", "Of these, the runs added for the analysis of the shells (methods run: r²SCAN) used 12 vCPU-minutes.", "Of these, the runs added for the analysis of the band edges (methods run: r²SCAN) used 6.1 vCPU-minutes.", "A calculation may also rest on runs that weren't added for it."]}}